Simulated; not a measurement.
{"formula": "La3RhAg", "space_group": "Cmcm", "property": "relaxed structure and formation energy", "method": {"name": "r²SCAN", "program": "dft", "known_error": "On alloys and other crystals with few anions or none in our tests, it missed measured formation enthalpies by 0.05 eV per atom and volumes by 1.5% on average. Its competing phases and elements may have used any of our builds. Put on one zero, their energies agreed within 0.13 meV per atom in nine of ten, but about one magnetic run in fifty ended in another state."}, "notes": ["DFT took every step of the relaxation. No distortion of lower symmetry was looked for, except any that an order of spins or orbitals brings, so the crystal may be unstable against one.", "The hull is built from a list of measured and predicted phases of these elements, in the same method. Most of those were relaxed by a learned potential and then loosely by DFT, which in a few left the potential's cell as it was.", "In our tests the cohesive energies of 22 transition metals missed by 0.4 eV per atom on average, and a compound carries its elements' errors in proportion.", "The states at the Fermi level are averaged over about 0.1 eV.", "A label such as La1 counts that element's sites, in the structure's order.", "The formation energy is relative to double hcp La, fcc Rh and fcc Ag."], "caution": "Some of these results are doubtful; see the notes after them.", "structure": {"cell": {"a": 4.808, "b": 11.615, "c": 10.481}, "sites": [["La", "4c", 0, 0.0663, 0.25], ["La", "8f", 0, 0.3516, 0.04], ["Rh", "4a", 0, 0, 0], ["Ag", "4c", 0, 0.7726, 0.25]], "relaxed_in": "r²SCAN", "before_relaxation": {"source": "a calculated one from the Alexandria database", "space_group": "Cmcm", "cell": {"a": 4.76, "b": 11.688, "c": 10.596}, "sites": [["La", "4c", 0, 0.0691, 0.25], ["La", "8f", 0, 0.3523, 0.042], ["Rh", "4a", 0, 0, 0], ["Ag", "4c", 0, 0.7728, 0.25]]}}, "values": {"formation_energy_eV_per_atom": -0.447, "energy_above_hull_meV_per_atom": 32, "cohesive_energy_eV_per_atom": 4.47, "band_gap_eV": 0.0, "states_at_fermi_level_per_eV_per_atom": 1.11, "unenhanced_sommerfeld_coefficient_mJ_per_K2_per_mol_of_atoms": 2.61, "density_g_per_cm3": 7.12, "volume_Å3_per_atom": 29.27, "magnetic_order": "none", "dimensions_of_bonding": 3, "is_polar": false, "nearest_neighbours_Å": {"La–Rh": 2.73, "La–Ag": 3.36}, "neighbours": {"La1": "2 Rh at 2.73 Å (147° apart), 3 Ag (2 at 3.39 and 1 at 3.41 Å) and 10 La (2 at 3.98, 4 at 3.99 and 4 at 4.10 Å)", "La2": "2 Rh at 2.99 Å (107° apart), 3 Ag (1 at 3.36 and 2 at 3.39 Å) and 8 La (3 at 3.47 to 3.55 and 5 at 3.98 to 4.10 Å)", "Rh": "6 La (2 at 2.73 and 4 at 2.99 Å) and 2 Ag at 3.72 Å", "Ag": "9 La (2 at 3.36, 6 at 3.39 and 1 at 3.41 Å) and 2 Rh at 3.72 Å"}, "lowest_mixture_of_other_formulas": [{"formula": "La7Rh3", "space_group": "P6_3mc", "share_of_atoms": 0.5, "formation_energy_eV_per_atom": -0.572, "structure_is_from": "the Materials Project"}, {"formula": "LaAg", "space_group": "Pnma", "share_of_atoms": 0.3, "formation_energy_eV_per_atom": -0.268, "structure_is_by_analogy": true}, {"formula": "La2RhAg", "space_group": "P2_1/m", "share_of_atoms": 0.2, "formation_energy_eV_per_atom": -0.565, "structure_is_by_analogy": true}], "energy_above_that_mixture_meV_per_atom": 32}, "notes_on_the_results": {"notes": ["Started from a learned potential's guess instead, DFT relaxes the crystal into another form, which isn't clearly lower.", "Another structure of this formula, one built by analogy with a form of La₃RhSn, in space group Pnma, lies 25 meV per atom below the crystal. That structure has a formation energy of −0.472 eV per atom and 29.2 Å³ per atom, and is listed with 20 atoms in its primitive cell. On its own mesh of k-points, that structure's gap is zero in r²SCAN.", "No lower state came from starting with parallel or opposed spins. The first, coarse run had moments, which died in the relaxation."]}, "run_times": {"relaxation_and_ground_state": ["The learned potential PET-MAD, first guess at the structure, which DFT may not use (10 atoms): 12 s on 4 vCPUs (AMD EPYC).", "r²SCAN single point, 26 runs (10 atoms): from 13 s (108 k-points, light settings) to 83 s (108 k-points, spin-polarised, light settings) on 4 vCPUs, summing to 16 min.", "r²SCAN single point, 10 runs (spin-polarised, light settings): from 12 s (10 atoms, 108 k-points) to 38 s (20 atoms, 72 k-points) on 16 vCPUs (AMD EPYC), summing to 4.7 min.", "r²SCAN relaxation, 3 runs (10 atoms): from 19 s (144 k-points, 6 steps) to 63 s (144 k-points, spin-polarised, 5 steps) on 16 vCPUs (AMD EPYC), summing to 2.2 min.", "r²SCAN single point with band energies (10 atoms, 180 k-points, bands at 160 k-points): 22 s on 16 vCPUs (AMD EPYC).", "Together these used 3.0 vCPU-hours."]}}